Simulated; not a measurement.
{"formula": "Fe2RuBr8", "space_group": "C2/m", "property": "magnetic ground state among collinear orders", "method": {"name": "r²SCAN+U+rVV10 (U = 2.5 eV on Fe)", "program": "dft", "known_error": "On oxides and halides with a U in our tests, it told rightly whether a magnet has a net moment or is an antiferromagnet in 158 of 184, missed measured ordered moments by 0.3 μB on average, and gave an order to 10 of 11 that really have none. Its competing phases and elements may have used any of our builds. Put on one zero, their energies agreed within 0.13 meV per atom in nine of ten, but about one magnetic run in fifty ended in another state."}, "notes": ["The moments are spins alone, and a site's is that within a sphere whose radius is about 0.4 of its atom's shortest bond. That holds only a third to three quarters of a 4d or 5d ion's spin.", "A label such as Br1 counts that element's sites, in the structure's order."], "caution": "Some of these results are doubtful; see the notes after them.", "structure": {"cell": {"a": 13.156, "b": 7.785, "c": 6.119, "beta": 90.88}, "sites": [["Fe", "4i", 0.162, 0, 0.6175], ["Ru", "2a", 0, 0, 0], ["Br", "4i", 0.1629, 0, 0.2237], ["Br", "4i", 0.333, 0, 0.706], ["Br", "8j", 0.0734, 0.2387, 0.7682]], "relaxed_in": "r²SCAN+U+rVV10 (U = 2.5 eV on Fe)", "starting_structure": "a calculated one from the Alexandria database"}, "values": {"magnetic_order": "antiferromagnetic", "kind_of_order_is_decided_in_this_method": true, "net_moment_μB_per_formula_unit": 0.0, "site_moments_μB": {"Fe": [3.77, -3.77], "Ru": [0.43, -0.43], "Br1": [0.1, -0.1], "Br2": [0.15, -0.15], "Br3": [0.11, -0.11]}, "list_of_orders": [{"order": "the ground state's order (spins opposed in none of the Fe–Ru pairs at 4.31 Å and all of the Fe–Fe pairs at 4.77 Å)", "energy_meV_per_magnetic_atom": -7.1}, {"order": "spins opposed in none of the Fe–Ru pairs at 4.31 Å and half of the Fe–Fe pairs at 4.77 Å", "energy_meV_per_magnetic_atom": -4.1}, {"order": "parallel spins", "energy_meV_per_magnetic_atom": 0}]}, "ground_state": {"method": "r²SCAN+U+rVV10", "program": "dft", "energy_above_hull_meV_per_atom": 90}, "notes_on_the_results": {"notes": ["By their coarse meshes of k-points, the list's energies can be several meV off.", "The crystal's relaxation moved far from the starting structure.", "Spins are parallel out to 4.48 Å, and opposed in all of the Fe–Fe pairs at 4.76 Å and in none at 6.12 Å. The spins form alternating (010) layers, 3.9 Å apart.", "This is the lowest state found from 24 collinear starts. The list's distances and energies, per Fe or Ru atom, are from rougher runs with fewer k-points, on the structure relaxed from parallel spins. With the two compared states relaxed and with the full k-points, this state lies 7.5 meV per Fe or Ru atom below parallel spins. The list leaves out further states, from +0.9 up.", "The electrons with a U may settle in several states, and this is the lowest that a search found in this cell.", "The crystal has moments on Ru, which has no U, and in our tests on such compounds the gap in r²SCAN+U+rVV10 was typically a third of HSE06's.", "The ground state leaves out spin–orbit coupling, which is strong on Ru, and can change or remove the moments, and with them the order and any gap."]}}